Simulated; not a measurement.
{"formula": "KHF", "space_group": "C2/m", "property": "Bader charges", "method": {"name": "r²SCAN+rVV10, with Bader's analysis of the density", "program": "our DFT code", "known_error": "In our tests on over 100 crystals, our DFT code's and VASP's mean charges of an element differed by 0.01 e in the median, and by about 0.3 e at most, in perchlorates, where our DFT code's match a calculation with all the electrons."}, "notes": ["A Bader charge is not an oxidation state: in a salt it's usually smaller, and in an alloy it also counts how the atoms share the space.", "Our own script averages the atoms' charges, and gives any maximum of the density on a bond between two like atoms of a non-metal or metalloid to those atoms.", "The remaining notes are on the crystal's structure and ground state.", "The gap in r²SCAN+rVV10 is typically 20 to 30% too narrow, by our tests."], "structure": {"cell": {"a": 14.915, "b": 3.658, "c": 3.694, "beta": 88.38}, "sites": [["K", "4i", 0.1599, 0, 0.2594], ["H", "4i", 0.4796, 0, 0.4421], ["F", "4i", 0.3347, 0, 0.2387]], "relaxed_in": "r²SCAN+rVV10", "starting_structure": "a calculated one from the Alexandria database"}, "values": {"mean_charges_e": {"K": 0.87, "H": -0.01, "F": -0.87}, "mean_basin_volumes_Å3": {"K": 19.8, "H": 9.0, "F": 18.0}}, "ground_state": {"method": "r²SCAN+rVV10", "program": "our DFT code", "energy_above_hull_meV_per_atom": 50, "magnetic_order": "none"}, "notes_on_the_results": {"notes": ["The basins leave out 7% of the cell, where the density is under 0.001 electrons per bohr³."]}, "run_times": {"this_property": ["Our DFT code, r²SCAN+rVV10 single point with Bader charges (6 atoms, 384 k-points): 8 s on 4 vCPUs (AMD EPYC)."]}}